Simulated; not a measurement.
{"formula": "MgHg2S3", "space_group": "Cmc2_1", "property": "self-trapping of a carrier as a small polaron", "of": {"carrier": "hole"}, "method": {"name": "r²SCAN+rVV10 supercell at one k-point, searched from several distortions in PBEsol, with the carrier's self-interaction avoided by taking its energy from an orbital of the distorted, neutral cell and its forces from a run with a twentieth of it, and corrected for the cell's size", "program": "VASP 6.6.1, with our DFT code for the permittivities, and pydefect 0.10.1 for the correction", "known_error": "In 34 cases in oxides and halides, of which only three were free holes, it agreed with measurement on whether a carrier traps itself."}, "notes": ["The values leave out spin–orbit coupling.", "The remaining notes are on the crystal's structure and ground state.", "Without spin–orbit coupling, a narrow gap in r²SCAN+rVV10 of a compound of Sb, Te, Hg or Tl can be too wide as well as too narrow."], "caution": "Some of these results are doubtful; see the notes after them.", "values": {"trapping_energy_eV": 0.0}, "structure": {"cell": {"a": 12.297, "b": 7.113, "c": 6.719}, "sites": [["Mg", "4a", 0, 0.1656, 0], ["Hg", "8b", 0.1652, 0.3282, 0.4989], ["S", "4a", 0, 0.1514, 0.3625], ["S", "8b", 0.1608, 0.3306, 0.8799]], "relaxed_in": "r²SCAN+rVV10", "starting_structure": "a calculated one from the Alexandria database"}, "ground_state": {"method": "r²SCAN+rVV10", "program": "our DFT code", "energy_above_hull_meV_per_atom": 53, "magnetic_order": "none"}, "notes_on_the_results": {"notes": ["The supercell has 48 atoms, and its images lie 9.8 Å apart. In that cell, at one mean-value k-point, away from Γ, VASP relaxed four starting distortions with PBEsol, and then with r²SCAN+rVV10 the lowest that stayed localised and the likeliest that didn't. In r²SCAN+rVV10, at that k-point, the undistorted cell's highest filled orbital is 72% on S and 27% on Hg, counting only what lies within spheres about the atoms.", "No self-trapped hole was found. Held on a pair of S that were 3.94 Å apart, it costs 0.38 eV more than a free hole at the valence-band top, and is on the verge of spreading out. So the trapping energy is given as 0. A large polaron, wider than the cell, isn't ruled out.", "A starting distortion around a single atom was calculated for S and Hg, and for no other element. The valence-band top is mixed with Hg's 5d levels, which r²SCAN+rVV10 puts too high. That favours a free hole, so a hole that would trap itself may have been missed."]}, "run_times": {"this_property": ["Our DFT code, r²SCAN single point, 2 runs (12 atoms): 12 s (36 k-points) and 14 s (128 k-points) on 4 vCPUs (AMD EPYC).", "Our DFT code, r²SCAN single point with band energies, 2 runs (12 atoms, 36 k-points): 11 s (bands at 4 k-points) and 29 s (bands at 57 k-points) on 4 vCPUs (AMD EPYC).", "Our DFT code, r²SCAN DFPT Γ-point phonons, permittivity and Born charges with their ground state (12 atoms, 96 k-points, 288-point k-mesh for the density and further k-points of its own for the field's response): 2.7 min on 16 vCPUs (AMD EPYC).", "pydefect, finite-size charge corrections, 3 runs: 2 to 3 s each on 4 vCPUs (AMD EPYC), summing to 8 s."]}}